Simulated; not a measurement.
{"formula": "BiTeO4", "space_group": "C2", "property": "point defect", "of": {"defect": "O vacancy", "site": ["O", "4c", 0.0989, 0.3019, 0.3584]}, "method": {"name": "HSE06 supercell at one k-point, with the atoms held where r²SCAN left them after a search in PBEsol, and corrected for its size", "program": "VASP 6.6.1, with our DFT code for the band gap and the permittivities, and pydefect 0.10.1 for the correction", "known_error": "Seven anion vacancies' levels were 0.5 eV from measured ones on average."}, "notes": ["In such a compound of Bi, HSE06's gap may be too wide as well as too narrow, and the levels' depths err with it.", "The remaining notes are on the crystal's structure and ground state.", "With spin–orbit coupling a gap in r²SCAN is usually too narrow, so it needn't be nearer the real one than the gap without."], "caution": "Some of these results are doubtful; see the notes after them.", "values": {"host_band_gap_eV": 3.74, "stable_charges": null, "transition_levels": [{"charges": "+2/0", "above_valence_band_eV": 1.58, "below_conduction_band_eV": 2.16}, {"charges": "0/-2", "above_valence_band_eV": null, "below_conduction_band_eV": null}]}, "structure": {"cell": {"a": 12.788, "b": 5.608, "c": 10.306, "beta": 114.56}, "sites": [["Bi", "2a", 0, 0, 0], ["Bi", "2b", 0, 0.0673, 0.5], ["Bi", "4c", 0.2251, 0.5085, 0.0986], ["Te", "4c", -0.0006, 0.552, 0.2493], ["Te", "4c", 0.2328, 0.6301, 0.6354], ["O", "4c", 0.0685, 0.767, 0.4058], ["O", "4c", 0.0784, 0.331, 0.9065], ["O", "4c", 0.1003, 0.6675, 0.1662], ["O", "4c", 0.0989, 0.3019, 0.3584], ["O", "4c", 0.1033, 0.7924, 0.874], ["O", "4c", 0.111, 0.4527, 0.6699], ["O", "4c", 0.1833, 0.9416, 0.6541], ["O", "4c", 0.1849, 0.148, 0.1585]], "relaxed_in": "r²SCAN", "starting_structure": "a calculated one from the Alexandria database"}, "ground_state": {"method": "r²SCAN", "program": "our DFT code", "energy_above_hull_meV_per_atom": 0, "magnetic_order": "none"}, "notes_on_the_results": {"notes": ["Charges from +2 to −2 were calculated, in a supercell of 72 atoms whose images lie 10.3 Å apart. There, at one mean-value k-point, away from Γ, VASP relaxed 17 defect structures with PBEsol, and then, with r²SCAN, the best at each charge that the defect held. A relaxation stops, often at its first step in the second functional, once it is predicted to gain under 4 meV more in the first or 8 meV in the second, and that gain is counted. One that runs out of steps may have up to 50 meV left. The size correction (after Kumagai and Oba) uses a static permittivity of 24 to 67 by axis. Of three sites it is on the one that is lowest at a charge of 0, by 0.16 and 0.29 eV in PBEsol. Its other charges were started only there, and on another site its levels may differ. Of the eight sites that O has, only three were calculated.", "VASP then ran HSE06 on five of the defect's structures and on the perfect cell, with the atoms held. Those are the states that were stable in r²SCAN or might become so, and the hybrid hasn't tested any other charge. The valence-band top is the perfect cell's highest level, moved by r²SCAN's step from its k-point to the true top, and the gap of 3.7 eV is HSE06's by our DFT code. These values leave out spin–orbit coupling, which narrows the ground state's gap by 0.18 eV.", "The study in r²SCAN has these doubts. At a charge of −2, but for the move of the conduction-band bottom to HSE06's, electrons are bound hardly more deeply than in the perfect crystal, if at all, and may lie on the host. So that charge isn't counted. A separate search, for the crystal's doping limits, found this defect lower, with a formation energy at the valence-band top of 11.53 eV at a charge of −4, though perhaps on another site. So a stable charge or a level may be missing or wrong here. Whether a charge more negative than 0 is stable isn't known, since that turns on an energy that this method can't give. The hybrid ran only on its structures, so a level beside a charge of −2 isn't settled here either.", "As the Fermi level rises through the gap, the defect's charge seems to go from +2 to 0, then −2. (+2/0) lies 1.58 eV above the valence-band top and 2.16 eV below the conduction-band bottom. It takes more than one electron at once (negative U), and there the charge +1 lies 0.23 eV higher. (0/−2) isn't settled, and came out 2.61 eV above the valence-band top and 1.14 eV below the conduction-band bottom. It takes more than one electron at once (negative U), and there the charge −1 lies 0.67 eV higher.", "Counting from the valence-band top, the study from r²SCAN's energies, in the same gap, has (+2/0) at 1.59 eV; (0/−2) at 2.69 eV. Not all of that study's levels are settled.", "At a charge of 0, its nearest Te (at first 1.91 Å away) moves about 0.1 Å inwards. At a charge of −2, its nearest Te (at first 1.91 Å away) moves about 0.1 Å inwards. At a charge of +2, its nearest Te (at first 1.91 Å away) moves about 0.35 Å outwards.", "Another form of this crystal is 4 meV per atom lower, so this one may be unstable to a distortion that this supercell can't hold.", "The remaining notes are on the crystal's structure and ground state.", "Without spin–orbit coupling, a wide gap in r²SCAN of an oxide of Bi is typically within about 10% of the measured edge of absorption."]}, "run_times": {"this_property": ["Our DFT code, r²SCAN single point (24 atoms, 30 k-points): 22 s on 4 vCPUs (AMD EPYC).", "Our DFT code, HSE06 single point with band energies (24 atoms, 30 k-points, bands at 4 k-points): 3.7 min on 16 vCPUs (AMD EPYC).", "Our DFT code, r²SCAN single point with band energies (24 atoms, 60 k-points, bands at 4 k-points): 12 s on 16 vCPUs (AMD EPYC).", "Our DFT code, r²SCAN DFPT Γ-point phonons, permittivity and Born charges with their ground state (24 atoms, 30 k-points, further k-points of its own for the field's response): 97 s on 16 vCPUs (AMD EPYC).", "pydefect, finite-size charge corrections, 20 runs: 2 to 3 s each on 4 vCPUs, summing to 47 s.", "Its runs, timed or not, include those on the perfect crystal, and the semilocal search for the defect's structures."]}}